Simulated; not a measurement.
{"material": "amorphous Ge₂₁Te₅₂Se₂₇", "family": "selector and phase-change alloys", "design": {"base": "Te", "second": "Se", "second_percent": 27, "third": "Ge", "third_percent": 21, "fourth": null, "fourth_percent": 0}, "nominal_atomic_percent": {"Ge": 21.0, "Se": 27.0, "Te": 52.0}, "method": "One cell of this glass, which learned potentials quenched from the melt and DFT then relaxed. One cell's values scatter about the glass's. The melts were cooled under a load, which was chosen to bring six trial glasses near their measured densities. So fast a quench leaves more disorder than a real glass has, and the composition may really crystallise or unmix. VASP then calculated the cells in r²SCAN+rVV10 at one k-point, without spin. A cell counts as relaxed if no force is over 0.15 eV/Å. A learned potential proposes how the ions follow a strain or a field, and directions in which it slides are pinned. That can leave one cell's modulus a fifth too high. The moduli are Voigt's averages, an upper bound. Neighbours are counted within 0.4 Å of the sum of their covalent radii but not across four-membered rings, and their means are over the atoms. The mean bond length averages each kind of bond's median. The formation energy is from the elements' crystals and molecules, whose runs had their own cutoff and k-meshes, with no correction. The electrons' responses are plain r²SCAN's. The spectrum is of independent electrons on a finer mesh, with the empty bands raised by HSE06's shift. Tauc's line is fitted where α is 100,000 to 400,000 per cm. The index is at 1550 nm, from that spectrum alone. The index leaves out the defects' absorption, below the Tauc gap or under 0.25 eV in r²SCAN. A nearly gapless cell's index can be a fifth from the others'.", "check_against_measurements": {"summary": "Against measurements on chalcogenide films and glasses, this method's mean error, and its root-mean-square error in a change, were: density 3% low and 4% (32 cases, and 1 with no value); Young's modulus 14% low and 20% (32 cases); index 7% high and 11% (18 cases); dielectric constant κ 4% high and 24% (8 cases, and 2 with no value); Tauc gap 22% low and 29% (27 cases). Over amorphous materials of all sorts, they were 1% high and 2% for 50 bond lengths, and 1% high and 13% for 53 coordination numbers. Between like materials the Tauc gap did no better than predicting no change. There were too few cases to judge dielectric constant κ. No formation energy or thermal conductivity was compared.", "properties": {"density": {"bar": "met", "least_change_taken_as_resolved": "10%"}, "Young's modulus": {"bar": "missed, with an error in a change of 20%, against a bar of 13% and 44% for predicting no change", "least_change_taken_as_resolved": "22%"}, "refractive index": {"bar": "missed, with an error in a change of 11%, against a bar of 3.5% and 22% for predicting no change", "least_change_taken_as_resolved": "13%"}, "mean bond length": {"bar": "missed, with an error in a change of 2.7% among films, against a bar of 2% and 22% for predicting no change", "least_change_taken_as_resolved": "4%"}, "mean coordination number": {"bar": "missed, with an error in a change of 13% (15% among films), against a bar of 10% and 69% for predicting no change", "least_change_taken_as_resolved": "17%"}}, "failed": {"Tauc gap, between like materials": "an error in a change of 29%, against a bar of 9% and 24% for predicting no change"}}, "atoms_in_the_cell": {"Ge": 21, "Se": 27, "Te": 52}, "density_g_per_cm3": 4.936, "youngs_modulus_gpa": 15.511, "mean_coordination": 2.48, "mean_bond_length_angstrom": 2.576, "formation_energy_ev_per_atom": -0.019, "bulk_modulus_gpa": 13.668, "shear_modulus_gpa": 5.916, "failures": [], "structure_from_the_learned_potential": {"cubic_cell_side_angstrom": 15.045, "positions_angstrom": {"Ge": [[9.773, 10.206, 6.57], [10.29, 9.78, 0.857], [10.554, 12.807, 3.253], [8.159, 7.474, 0.175], [4.697, 4.985, 3.978], [5.225, 9.53, 14.486], [0.238, 6.03, 9.152], [5.282, 9.896, 10.816], [9.152, 4.452, 6.274], [1.071, 9.235, 7.588], [14.382, 12.209, 2.56], [1.68, 0.227, 2.168], [2.054, 15.023, 10.438], [2.29, 3.467, 11.253], [12.257, 8.712, 8.654], [4.48, 12.78, 11.57], [13.91, 13.543, 10.737], [2.319, 11.585, 5.101], [12.621, 10.261, 0.191], [0.239, 14.886, 5.628], [1.581, 6.031, 5.716]], "Se": [[0.375, 8.116, 5.627], [10.698, 4.703, 4.443], [0.574, 4.522, 7.319], [13.652, 0.629, 7.177], [12.486, 13.599, 2.109], [8.923, 9.394, 13.973], [4.31, 14.548, 10.021], [3.12, 10.882, 11.028], [13.59, 0.514, 11.983], [14.928, 0.941, 3.609], [13.985, 9.899, 2.134], [2.715, 10.984, 7.403], [5.768, 8.3, 12.491], [1.469, 14.876, 12.686], [9.747, 0.012, 3.174], [6.06, 8.066, 1.154], [0.611, 13.664, 9.115], [6.612, 11.864, 11.067], [9.073, 11.562, 1.899], [12.981, 6.599, 9.416], [9.672, 14.016, 12.204], [1.757, 2.092, 9.408], [11.833, 13.442, 9.567], [1.107, 13.033, 1.281], [1.989, 7.666, 9.128], [11.14, 8.259, 6.604], [2.871, 9.847, 3.702]], "Te": [[14.409, 11.432, 12.144], [4.124, 6.055, 6.296], [5.461, 8.749, 8.516], [0.28, 2.561, 0.497], [8.509, 0.314, 14.053], [0.934, 5.806, 14.68], [12.924, 12.587, 14.179], [4.125, 2.442, 4.211], [10.64, 9.385, 10.542], [7.217, 14.8, 2.811], [4.179, 4.833, 13.88], [12.188, 2.039, 5.65], [4.218, 13.443, 14.074], [7.692, 2.411, 5.598], [1.719, 8.019, 13.133], [14.089, 10.54, 8.559], [4.464, 1.697, 1.613], [13.267, 6.444, 0.239], [11.639, 3.263, 12.96], [4.386, 4.983, 11.093], [11.129, 12.28, 5.724], [14.754, 12.199, 5.205], [7.191, 13.645, 7.466], [6.68, 1.819, 12.558], [2.834, 2.196, 13.467], [10.985, 2.293, 0.381], [7.72, 1.334, 10.057], [6.41, 11.912, 14.744], [0.951, 5.0, 3.43], [0.156, 4.946, 11.492], [7.264, 2.171, 1.354], [3.534, 13.769, 4.231], [7.168, 5.397, 3.391], [9.131, 11.109, 8.95], [9.172, 0.506, 6.956], [7.756, 7.273, 9.018], [10.254, 5.673, 12.55], [6.589, 12.252, 5.068], [7.536, 6.52, 6.079], [12.889, 4.752, 5.85], [2.596, 0.011, 6.593], [2.671, 9.73, 15.037], [7.528, 4.187, 9.537], [10.03, 7.453, 2.002], [11.199, 0.579, 10.858], [7.706, 9.664, 5.125], [10.133, 4.501, 8.676], [7.832, 5.272, 13.785], [3.171, 6.094, 2.187], [13.028, 8.496, 13.405], [13.059, 3.479, 1.855], [4.672, 11.266, 2.454]]}}, "structure_relaxed_by_dft": {"cubic_cell_side_angstrom": 15.128, "positions_angstrom": {"Ge": [[9.76, 10.229, 6.27], [10.484, 9.93, 0.889], [10.581, 13.013, 3.137], [8.366, 7.563, 0.14], [4.679, 5.043, 4.036], [5.329, 9.592, 14.547], [0.2, 6.01, 9.098], [5.456, 10.125, 10.896], [9.192, 4.196, 6.511], [0.818, 9.291, 7.557], [14.49, 12.611, 2.514], [1.288, 0.859, 2.048], [1.895, 0.01, 10.543], [2.256, 3.488, 11.349], [12.101, 8.591, 8.501], [4.484, 12.976, 11.677], [13.86, 13.59, 10.712], [2.285, 11.631, 5.214], [12.801, 10.485, 0.239], [0.382, 0.021, 5.705], [1.558, 6.151, 5.623]], "Se": [[0.212, 8.159, 5.566], [10.614, 4.447, 4.586], [0.508, 4.59, 7.138], [13.906, 0.704, 7.333], [12.543, 13.944, 2.098], [9.106, 9.518, 14.083], [4.19, 14.769, 10.156], [3.248, 10.994, 11.045], [13.598, 0.46, 12.002], [14.909, 1.333, 3.855], [14.323, 10.262, 2.08], [2.521, 10.979, 7.491], [5.955, 8.471, 12.53], [1.321, 15.002, 12.794], [9.526, 15.127, 3.456], [6.204, 8.055, 1.072], [0.599, 13.633, 9.228], [6.674, 12.176, 11.17], [9.186, 11.762, 1.715], [13.043, 6.62, 9.443], [9.773, 14.057, 12.377], [1.482, 2.139, 9.559], [11.814, 13.618, 9.485], [1.148, 13.607, 1.361], [1.807, 7.792, 9.094], [10.982, 8.162, 6.466], [2.709, 9.81, 3.807]], "Te": [[14.219, 11.439, 12.093], [4.082, 6.218, 6.315], [5.982, 9.007, 8.605], [0.035, 2.6, 0.393], [8.542, 0.309, 14.227], [1.273, 6.04, 14.592], [13.017, 12.781, 14.236], [4.119, 2.515, 4.423], [10.266, 9.003, 10.362], [7.076, 14.858, 2.748], [4.342, 4.76, 13.864], [12.258, 2.013, 5.857], [4.154, 13.486, 14.229], [7.847, 1.985, 6.125], [1.927, 8.158, 12.966], [13.808, 10.57, 8.399], [3.967, 1.514, 1.859], [13.862, 6.871, 0.555], [11.722, 3.063, 13.207], [4.484, 4.825, 11.094], [11.464, 11.975, 5.33], [14.896, 12.539, 5.176], [7.752, 13.489, 7.225], [6.501, 1.372, 12.65], [2.881, 2.169, 13.542], [10.962, 2.067, 0.507], [7.519, 1.231, 10.139], [6.376, 12.024, 14.896], [1.002, 5.034, 3.339], [0.293, 5.24, 11.614], [6.993, 2.023, 1.206], [3.686, 13.723, 4.513], [7.222, 5.426, 3.604], [9.068, 11.416, 8.546], [9.835, 0.336, 7.17], [8.067, 7.456, 9.518], [10.702, 5.631, 12.905], [6.426, 11.838, 4.759], [7.622, 6.273, 6.205], [12.918, 4.768, 5.821], [2.734, 15.051, 6.761], [2.753, 9.809, 14.974], [7.865, 3.991, 9.963], [10.245, 7.546, 1.965], [11.119, 0.562, 10.959], [7.901, 9.463, 4.662], [10.355, 4.38, 8.845], [8.091, 5.445, 13.739], [3.255, 6.091, 2.127], [13.183, 8.574, 13.656], [12.995, 3.323, 1.959], [4.639, 11.104, 2.64]]}}, "run_times": ["melt and quench on a learned NEP in LAMMPS, and an anneal on PET-MAD-S 1.6, 6 runs (100 atoms): 1,577 to 1,668 s each on 4 vCPUs (AMD EPYC).", "r²SCAN+rVV10 relaxation in VASP, 6 runs (100 atoms): 737 to 2,432 s each on 16 vCPUs (AMD EPYC, Intel Xeon).", "r²SCAN response to a field in VASP, 3 runs (100 atoms): 1,748 to 6,443 s each on 16 vCPUs (AMD EPYC, Intel Xeon).", "r²SCAN+rVV10 force constants in VASP, 3 runs (100 atoms): 665 to 1,038 s each on 16 vCPUs (AMD EPYC).", "r²SCAN+rVV10 elastic constants in VASP, 6 runs (100 atoms): 879 to 2,430 s each on 16 vCPUs (AMD EPYC, Intel Xeon).", "HSE06 levels in VASP, 4 runs (100 atoms): 257 to 323 s each on 16 vCPUs (AMD EPYC).", "r²SCAN optical spectrum in VASP, 4 runs (100 atoms): 539 to 3,117 s each on 16 vCPUs (AMD EPYC, Intel Xeon).", "r²SCAN response to a field in VASP, with no result: 185 s on 16 vCPUs (AMD EPYC)."]}